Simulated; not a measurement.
{"material": "amorphous MgSnO₃ on Ge", "family": "amorphous insulators on silicon, germanium and other cubic channels", "design": {"channel": "Ge", "host": "Sn", "guest": "Mg", "share": 0.5, "nitrogen": 0}, "what": "one cell of amorphous MgSnO₃", "formula": "Mg24Sn24O72", "method": "Quenched from the melt with the learned potential PET-MAD, which also gave the vibrations, and relaxed with its cell in r²SCAN (our DFT code). The gap with vibrations is from one snapshot, so its difference from the gap at rest is noisy. A gap is at Γ. It passes over one filled level for every 20 anions, and up to as many empty ones that are spread over fewer than ten atoms. The optical permittivity is from r²SCAN in VASP.", "check_against_measurements": {"summary": "This method failed its check, against internal photoemission from one group on 12 channels and photoemission from seven groups on silicon. Between channels, a change in the insulator's conduction edge over the channel's valence edge was 0.68 eV off (root mean square), where 0.5 was allowed and predicting no change gives 0.70. A change of insulator was 0.69 eV off for electrons, against 0.64, and 0.87 for holes, against 0.92. Without silica, both were about twice as far off as predicting no change. Against internal photoemission, the conduction edges of insulators other than silica lay 0.5 eV too low on silicon, on average, and 0.5 eV too high on germanium. Barriers for holes were 0.7 eV too high on average, and Al₂O₃'s and HfO₂'s on silicon 0.9 to 2.3 eV too high. Nine of the alloy channels weren't compared, SiGe among them. The channel's gap, which the barrier for electrons subtracts, is unchecked, as are the density, the permittivity and the bonds.", "properties": {}}, "caveats": ["By our own rule, a cell is partly crystallised if its cations' strongest Bragg peak is over half a perfect crystal's. Glassy ones have 0.15 to 0.4 of it, and some lie between.", "The hybrid's gaps of these glasses can miss those of real films by about 2 eV either way. Silica's is 9.9 eV against a measured 8.9 (Afanas'ev and Stesmans, 2000)."], "quench_ps": 14.4, "partly_crystallised": false, "density_g_cm3": 4.991, "optical_permittivity_zz": 3.51, "gap_ev": {"r2scan": 1.951, "hse06": 2.97, "dielectric_dependent_pbe0": 4.028, "dielectric_dependent_pbe0_with_vibrations": 3.954}, "cations": {"Mg": {"anions_around": 4.917, "median_bond_angstrom": 2.037}, "Sn": {"anions_around": 5.5, "median_bond_angstrom": 2.055}}, "largest_force_left_ev_angstrom": 0.05, "structure_from_learned_potential": {"lattice_angstrom": [[11.529, 0.0, 0.0], [0.0, 11.529, 0.0], [0.0, 0.0, 11.529]], "sites_fractional": [["Mg", 0.0474, 0.7578, 0.2544], ["O", 0.2051, 0.2722, 0.5373], ["Mg", 0.9453, 0.2866, 0.1963], ["O", 0.2665, 0.0929, 0.9736], ["O", 0.175, 0.3645, 0.9301], ["O", 0.8288, 0.2823, 0.3432], ["O", 0.1169, 0.5972, 0.2554], ["Mg", 0.6146, 0.5799, 0.0434], ["O", 0.4074, 0.3536, 0.7921], ["Mg", 0.664, 0.8488, 0.1591], ["O", 0.4715, 0.1369, 0.8705], ["Sn", 0.9188, 0.7999, 0.6967], ["O", 0.287, 0.3764, 0.31], ["O", 0.5252, 0.7151, 0.1617], ["Sn", 0.1427, 0.0074, 0.8747], ["O", 0.0942, 0.377, 0.1554], ["O", 0.7821, 0.9151, 0.7585], ["O", 0.3067, 0.7403, 0.2751], ["O", 0.8959, 0.3386, 0.8555], ["O", 0.932, 0.919, 0.5712], ["O", 0.5091, 0.5893, 0.913], ["O", 0.2723, 0.4927, 0.6616], ["O", 0.2792, 0.6186, 0.4667], ["O", 0.7082, 0.7696, 0.3099], ["O", 0.3638, 0.7208, 0.6853], ["Mg", 0.9863, 0.8188, 0.9725], ["Sn", 0.8119, 0.0765, 0.0772], ["O", 0.8743, 0.0386, 0.3874], ["Mg", 0.8755, 0.0477, 0.8193], ["Mg", 0.7083, 0.5757, 0.5892], ["Sn", 0.3589, 0.8024, 0.431], ["Sn", 0.4076, 0.5724, 0.584], ["Sn", 0.8612, 0.6002, 0.0959], ["O", 0.8718, 0.7127, 0.8448], ["O", 0.5872, 0.3821, 0.9909], ["O", 0.0052, 0.5616, 0.985], ["Sn", 0.7305, 0.8246, 0.9036], ["Sn", 0.0288, 0.0765, 0.3158], ["O", 0.4995, 0.701, 0.4715], ["O", 0.6545, 0.1592, 0.4723], ["O", 0.9477, 0.7428, 0.1232], ["Mg", 0.7379, 0.133, 0.3277], ["Mg", 0.2109, 0.8128, 0.6822], ["O", 0.2367, 0.1192, 0.2364], ["Sn", 0.3618, 0.742, 0.1081], ["O", 0.0421, 0.4693, 0.4778], ["O", 0.8117, 0.4819, 0.6784], ["O", 0.2282, 0.8513, 0.5198], ["Sn", 0.4468, 0.7383, 0.8365], ["O", 0.7838, 0.7304, 0.5896], ["Mg", 0.2351, 0.1946, 0.3938], ["O", 0.6644, 0.3195, 0.7877], ["O", 0.0476, 0.4712, 0.7507], ["O", 0.0218, 0.892, 0.8075], ["Mg", 0.2297, 0.276, 0.1733], ["Mg", 0.0377, 0.4623, 0.3098], ["Sn", 0.4585, 0.0085, 0.9973], ["Sn", 0.5439, 0.446, 0.8223], ["Mg", 0.516, 0.2789, 0.1081], ["Mg", 0.0748, 0.8944, 0.4659], ["O", 0.5575, 0.0099, 0.6703], ["O", 0.022, 0.1337, 0.8596], ["Sn", 0.2795, 0.5577, 0.2978], ["Mg", 0.4018, 0.057, 0.2555], ["Mg", 0.3284, 0.3176, 0.6382], ["O", 0.6094, 0.7686, 0.7872], ["O", 0.7925, 0.2633, 0.1127], ["O", 0.6093, 0.9133, 0.0034], ["O", 0.2216, 0.2218, 0.7627], ["O", 0.0579, 0.2516, 0.3334], ["O", 0.4556, 0.527, 0.3093], ["O", 0.3802, 0.1357, 0.6082], ["O", 0.1001, 0.9214, 0.273], ["O", 0.7271, 0.7178, 0.0435], ["O", 0.8559, 0.939, 0.9767], ["O", 0.5561, 0.5476, 0.6774], ["O", 0.9812, 0.2629, 0.645], ["O", 0.073, 0.7061, 0.6573], ["Sn", 0.591, 0.6414, 0.3191], ["Sn", 0.5109, 0.0767, 0.5093], ["O", 0.6808, 0.5248, 0.424], ["Sn", 0.3243, 0.2515, 0.9086], ["Sn", 0.752, 0.3251, 0.9579], ["Sn", 0.149, 0.4952, 0.0455], ["O", 0.4183, 0.1827, 0.3798], ["O", 0.7181, 0.014, 0.2026], ["Sn", 0.1165, 0.5441, 0.61], ["Sn", 0.4537, 0.3535, 0.369], ["O", 0.3133, 0.7216, 0.9471], ["O", 0.3635, 0.9187, 0.1256], ["O", 0.1231, 0.0649, 0.4656], ["O", 0.3565, 0.3105, 0.0663], ["O", 0.2955, 0.5656, 0.1155], ["O", 0.5865, 0.3244, 0.2617], ["O", 0.9672, 0.1171, 0.1523], ["O", 0.8919, 0.4752, 0.2209], ["O", 0.4446, 0.4035, 0.5303], ["Mg", 0.9052, 0.5331, 0.8347], ["Mg", 0.2044, 0.1143, 0.6124], ["O", 0.1241, 0.9066, 0.0118], ["O", 0.6917, 0.9306, 0.5008], ["Sn", 0.0676, 0.3004, 0.8006], ["O", 0.683, 0.5464, 0.1932], ["Mg", 0.4012, 0.0287, 0.7417], ["O", 0.9668, 0.7686, 0.3988], ["Mg", 0.0483, 0.2994, 0.497], ["Mg", 0.6532, 0.8659, 0.6518], ["Sn", 0.7377, 0.4151, 0.2962], ["Mg", 0.8002, 0.0575, 0.546], ["O", 0.7473, 0.1426, 0.9242], ["O", 0.4148, 0.9086, 0.8611], ["O", 0.4408, 0.9529, 0.3959], ["O", 0.7783, 0.5041, 0.9693], ["O", 0.4976, 0.1132, 0.1266], ["Mg", 0.196, 0.9861, 0.1379], ["Sn", 0.8168, 0.8333, 0.438], ["O", 0.7835, 0.1451, 0.6917], ["Sn", 0.8213, 0.3138, 0.6913], ["Mg", 0.6291, 0.1349, 0.7827], ["O", 0.2301, 0.9805, 0.7273]]}, "structure_after_r2scan": {"lattice_angstrom": [[11.57, 0.198, -0.135], [0.198, 11.21, -0.298], [-0.135, -0.298, 11.772]], "sites_fractional": [["Mg", 0.0475, 0.7495, 0.2645], ["O", 0.2065, 0.2679, 0.5234], ["Mg", 0.9594, 0.2813, 0.1838], ["O", 0.2667, 0.1135, 0.9713], ["O", 0.1776, 0.3729, 0.9207], ["O", 0.8292, 0.2689, 0.3459], ["O", 0.1211, 0.5798, 0.2538], ["Mg", 0.6205, 0.5804, 0.045], ["O", 0.4094, 0.3635, 0.7796], ["Mg", 0.6592, 0.8496, 0.1593], ["O", 0.4721, 0.1425, 0.871], ["Sn", 0.9153, 0.8005, 0.7039], ["O", 0.2992, 0.3767, 0.3046], ["O", 0.5283, 0.7112, 0.1624], ["Sn", 0.1471, 0.0078, 0.8799], ["O", 0.1097, 0.3464, 0.143], ["O", 0.7772, 0.9154, 0.7694], ["O", 0.3047, 0.7466, 0.2684], ["O", 0.8946, 0.3397, 0.8547], ["O", 0.9216, 0.9171, 0.5804], ["O", 0.52, 0.5983, 0.9114], ["O", 0.2695, 0.4992, 0.6463], ["O", 0.289, 0.6297, 0.4551], ["O", 0.707, 0.7729, 0.3103], ["O", 0.3668, 0.7266, 0.6834], ["Mg", 0.987, 0.8239, 0.982], ["Sn", 0.7994, 0.08, 0.085], ["O", 0.8555, 0.0205, 0.3886], ["Mg", 0.8815, 0.0466, 0.8288], ["Mg", 0.7051, 0.5724, 0.5861], ["Sn", 0.3569, 0.8044, 0.4279], ["Sn", 0.407, 0.5759, 0.5786], ["Sn", 0.8653, 0.5986, 0.1037], ["O", 0.8759, 0.7128, 0.8484], ["O", 0.5891, 0.3882, 0.989], ["O", 0.0031, 0.5478, 0.9971], ["Sn", 0.7289, 0.8235, 0.9078], ["Sn", 0.0054, 0.0754, 0.3253], ["O", 0.5038, 0.7034, 0.4707], ["O", 0.6546, 0.1653, 0.4872], ["O", 0.9544, 0.744, 0.1289], ["Mg", 0.7232, 0.1339, 0.3371], ["Mg", 0.2145, 0.8152, 0.6716], ["O", 0.2447, 0.1137, 0.2344], ["Sn", 0.3662, 0.7391, 0.1044], ["O", 0.0336, 0.4614, 0.4837], ["O", 0.8041, 0.4823, 0.6844], ["O", 0.2295, 0.8712, 0.518], ["Sn", 0.4482, 0.7438, 0.8356], ["O", 0.7832, 0.7281, 0.5911], ["Mg", 0.2359, 0.2269, 0.3671], ["O", 0.6653, 0.3182, 0.7888], ["O", 0.0446, 0.4766, 0.7554], ["O", 0.0123, 0.9023, 0.818], ["Mg", 0.2429, 0.2312, 0.1203], ["Mg", 0.049, 0.4466, 0.3202], ["Sn", 0.4492, 0.0163, 0.9968], ["Sn", 0.5475, 0.4511, 0.8161], ["Mg", 0.5155, 0.292, 0.1021], ["Mg", 0.0627, 0.8957, 0.4767], ["O", 0.5562, 0.0102, 0.6753], ["O", 0.0275, 0.1415, 0.8678], ["Sn", 0.2898, 0.5579, 0.2898], ["Mg", 0.4084, 0.0549, 0.2559], ["Mg", 0.3286, 0.3171, 0.6259], ["O", 0.6088, 0.771, 0.7883], ["O", 0.7974, 0.2744, 0.1131], ["O", 0.6, 0.9131, 0.004], ["O", 0.2238, 0.2291, 0.7498], ["O", 0.0552, 0.2533, 0.331], ["O", 0.4653, 0.5245, 0.3008], ["O", 0.3789, 0.1289, 0.6032], ["O", 0.0945, 0.9196, 0.2866], ["O", 0.7311, 0.722, 0.0476], ["O", 0.8499, 0.9379, 0.9869], ["O", 0.5543, 0.5487, 0.6745], ["O", 0.9799, 0.2623, 0.6475], ["O", 0.0732, 0.7135, 0.6534], ["Sn", 0.5958, 0.6415, 0.3197], ["Sn", 0.517, 0.0713, 0.5129], ["O", 0.6874, 0.5213, 0.4182], ["Sn", 0.33, 0.2667, 0.8918], ["Sn", 0.7541, 0.328, 0.9578], ["Sn", 0.1503, 0.4836, 0.0576], ["O", 0.431, 0.1805, 0.3809], ["O", 0.7035, 0.022, 0.2019], ["Sn", 0.1054, 0.5388, 0.6166], ["Sn", 0.4677, 0.3506, 0.3651], ["O", 0.3208, 0.7219, 0.9441], ["O", 0.3657, 0.9201, 0.1231], ["O", 0.0761, 0.0751, 0.4827], ["O", 0.3583, 0.3279, 0.051], ["O", 0.2944, 0.5691, 0.1124], ["O", 0.5975, 0.3161, 0.2576], ["O", 0.9567, 0.1036, 0.1608], ["O", 0.9052, 0.4674, 0.2234], ["O", 0.4462, 0.4041, 0.5235], ["Mg", 0.9027, 0.5326, 0.843], ["Mg", 0.2058, 0.1086, 0.5969], ["O", 0.1285, 0.9129, 0.0157], ["O", 0.6827, 0.9302, 0.5089], ["Sn", 0.0674, 0.3004, 0.7997], ["O", 0.6948, 0.5451, 0.1924], ["Mg", 0.3989, 0.0322, 0.7389], ["O", 0.965, 0.7622, 0.4032], ["Mg", 0.043, 0.28, 0.4993], ["Mg", 0.6541, 0.8621, 0.6559], ["Sn", 0.7501, 0.408, 0.2872], ["Mg", 0.7977, 0.0573, 0.5519], ["O", 0.7459, 0.1435, 0.9297], ["O", 0.403, 0.9167, 0.8592], ["O", 0.444, 0.9488, 0.3936], ["O", 0.7793, 0.5073, 0.9725], ["O", 0.4829, 0.1265, 0.1268], ["Mg", 0.1918, 0.967, 0.1607], ["Sn", 0.8131, 0.8305, 0.4429], ["O", 0.7884, 0.1391, 0.7013], ["Sn", 0.8187, 0.3108, 0.6942], ["Mg", 0.6322, 0.1297, 0.7865], ["O", 0.2234, 0.9835, 0.7289]]}, "run_times": ["r²SCAN and HSE06 on the channel's crystal in our DFT code (8 atoms): 44 s on 16 vCPUs (Intel Xeon).", "melt, quench and vibrations of the glass with PET-MAD, 6 runs (120 atoms): 2,056 to 3,907 s each on 4 vCPUs (AMD EPYC).", "r²SCAN relaxation of the glass in our DFT code, 6 runs (120 atoms): 142 to 683 s each on 16 vCPUs (AMD EPYC, Intel Xeon).", "levels of the glass in our DFT code, once with HSE06 and twice with dielectric-dependent PBE0, 6 runs (120 atoms): 348 to 706 s each on 16 vCPUs (AMD EPYC, Intel Xeon).", "melt and quench of the insulator on the channel with PET-MAD, 10 runs (249 atoms): 599 to 1,864 s each on 16 vCPUs (AMD EPYC, Intel Xeon).", "r²SCAN relaxation of the stack in our DFT code, 10 runs (249 atoms): 312 to 778 s each on 16 vCPUs (AMD EPYC, Intel Xeon)."]}